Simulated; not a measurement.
{"formula": "CoC2O4·2H2O", "space_group": "C2/c", "property": "band gap", "method": {"name": "HSE06, without phonons or spin–orbit coupling", "program": "dft", "known_error": "In our tests on 44 magnetic insulators of 3d metals, HSE06 missed the measured gap, mostly an edge of absorption, by 0.7 eV on average, and was usually too wide."}, "notes": ["Whether the gap is direct is judged in the zone of the magnetic cell, which is twice as large as the crystal's primitive cell and folds its bands.", "Excitations within a partly filled d shell can absorb light far below this gap.", "The remaining notes are on the crystal's structure and ground state.", "r²SCAN+U+rVV10 can choose the wrong magnetic order, or give one to a crystal that really has none."], "structure": {"cell": {"a": 11.061, "b": 5.441, "c": 9.382, "beta": 124.47}, "sites": [["Co", "4e", 0, 0.0605, 0.25], ["H", "8f", 0.1681, 0.1531, 0.1434], ["H", "8f", 0.2307, 0.3784, 0.6522], ["C", "8f", 0.0511, 0.4382, 0.8505], ["O", "8f", 0.0885, 0.3565, 0.4247], ["O", "8f", 0.0888, 0.2327, 0.9235], ["O", "8f", 0.1837, 0.0559, 0.2403]], "relaxed_in": "r²SCAN+U+rVV10 (U = 2.3 eV on Co)", "starting_structure": "a measured one from the Crystallography Open Database"}, "values": {"band_gap_eV": 4.07, "gap_type": "indirect, but nearly direct", "least_direct_gap_eV": 4.09, "sizes_of_the_largest_moments_within_atomic_spheres_μB": {"Co": 2.65}}, "ground_state": {"method": "r²SCAN+U+rVV10", "program": "dft", "energy_above_hull_meV_per_atom": 41, "band_gap_eV": 3.03, "magnetic_order": "antiferromagnetic"}, "notes_on_the_results": {"notes": ["The remaining notes are on the crystal's structure and ground state.", "Its volume ends 6% smaller than in the measured structure from which it began. The calculation leaves out thermal and zero-point expansion."]}, "run_times": {"this_property": ["HSE06 single point with band energies (52 atoms, 12 k-points, bands at 6 k-points, spin-polarised): 3.2 min on 16 vCPUs (AMD EPYC)."]}}